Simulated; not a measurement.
{"formula": "RbNpSeS", "space_group": "R3m", "property": "effective masses", "method": {"name": "r²SCAN+rVV10 without spin–orbit coupling or phonons, as the bare bands' conductivity masses, averaged over each edge's carriers at 300 K", "program": "The DFT code and BoltzTraP2 26.3.1", "known_error": "We have no test on magnets or on f bands, whose masses depend strongly on the functional."}, "notes": ["A carrier's mass is the harmonic mean over directions.", "The distance to the next band is the least at one k-point, among the states within 0.1 eV of the edge.", "The masses are averaged over magnetic domains.", "A density-of-states mass is that of one band with both spins which would hold as many carriers.", "The moments are held in their order, which a real crystal may have lost at 300 K. Another order, even of nearly the same energy, can halve or double a heavy mass.", "Values are capped at 50 mₑ. A heavier mass is only rough, and the interpolation's noise can make it far too light.", "The calculated cell is nearly 4 copies of a smaller one. That folds the bands, so the next band can be the same one, brought from another wavevector.", "In reality an actinide's 5f bands are much changed by spin–orbit coupling and by correlation, which are left out, so the figures for any edge that is made of them are only a rough guide.", "The remaining notes are on the crystal's structure and ground state.", "A partly filled 5f shell has several states in r²SCAN, and a calculation can end in one that is up to 0.1 eV per atom above the lowest, with another gap and another ranking of the magnetic orders.", "The ground state's moments on neptunium are the spins alone, without the orbital moments that spin–orbit coupling brings. The real moments on neptunium, and their order, may be quite different, or they may vanish.", "r²SCAN puts the filled 5f levels of neptunium too high and the empty ones too low, so the real gap may be much wider than r²SCAN's.", "The ground state's two gaps alone don't show whether spin–orbit coupling has inverted the bands.", "With spin–orbit coupling a gap in r²SCAN+rVV10 is usually too narrow, unless the bands are inverted, so it needn't be nearer the real one than the gap without.", "r²SCAN+rVV10 can choose the wrong magnetic order, or give one to a crystal that really has none."], "caution": "Some of these results are doubtful; see the notes after them.", "structure": {"cell": {"a": 4.221, "c": 23.664}, "sites": [["Rb", "3a", 0, 0, 0], ["Np", "3a", 0, 0, 0.1741], ["Se", "3a", 0, 0, 0.7702], ["S", "3a", 0, 0, 0.5696]], "relaxed_in": "r²SCAN+rVV10", "starting_structure": "a calculated one from the Alexandria database"}, "values": {"electron_mass_mₑ": 0.61, "electron_masses_by_direction_mₑ": {"in the ab plane": 0.5, "along c": 1.2}, "electron_density_of_states_mass_mₑ": 0.96, "effective_density_of_conduction_states_at_300_K_per_cm3": 2.3e+19, "distance_to_the_next_conduction_band_of_its_spin_eV": 0.0, "distance_to_the_conduction_bottom_of_the_other_spin_eV": 0.53, "hole_mass_mₑ": 1.4, "hole_masses_by_direction_mₑ": {"in the ab plane": 0.96, "along c": "over 50"}, "hole_density_of_states_mass_mₑ": 2.0, "effective_density_of_valence_states_at_300_K_per_cm3": 7.1e+19, "distance_to_the_next_valence_band_of_its_spin_eV": 0.04, "distance_to_the_valence_top_of_the_other_spin_eV": 1.93}, "ground_state": {"method": "r²SCAN+rVV10", "program": "dft", "energy_above_hull_meV_per_atom": 21, "magnetic_order": "ferromagnetic", "kind_of_order_is_decided_in_this_method": false}, "notes_on_the_results": {"notes": ["Spin–orbit coupling, which is left out, takes much of r²SCAN+rVV10's gap, so the real masses may be far from these, and even several times lighter.", "Two bands of one spin meet at the conduction bottom, to within 5 meV.", "Holes: 0.96 mₑ in the ab plane and 570 along c, with a harmonic mean of 1.44. Their density-of-states mass, that of one band with both spins which would hold as many carriers as all their valleys do, is 2.00 mₑ. At the edge's own wavevector, the next band of its spin lies 0.13 eV lower. Among the states within 0.1 eV of the edge, that vertical distance falls to about 0.04 eV. The other spin's edge lies about 1.93 eV lower.", "The gap of these bands, 0.71 eV, is well under HSE06's, 1.55, so their edges may be other states than the real ones, or have other shapes.", "The remaining notes are on the crystal's structure and ground state.", "The magnetic order is undecided, since an order that lay near or below parallel spins in rougher runs has no final run on this structure.", "The gap depends on the magnetic order: on the k-points of the final runs in r²SCAN+rVV10, an order with opposed spins at +17.2 meV per Np has a gap about 0.5 eV wider than the given order's."]}, "run_times": {"this_property": ["r²SCAN+rVV10 single point with band energies, 6 runs (16 atoms, 90 k-points, spin-polarised): from 23 min (bands at 40 k-points) to 41 min (bands at 320 k-points) on 16 vCPUs (Intel Xeon), summing to 2.9 h.", "BoltzTraP2, band interpolation and Boltzmann transport (16 atoms, 10 bands, 770 irreducible k-points): 27 s on 4 vCPUs (AMD EPYC).", "Together these used 46 vCPU-hours."]}}